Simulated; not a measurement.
{"formula": "SrAu2Si2", "space_group": "I4/mmm", "property": "surface energy and work function", "of": {"face": "(1 0 1)", "terminations": ["Sr, with Au at 1.01 Å beneath it as cut", "Au, with Si at 0.54 Å beneath it as cut"]}, "method": {"name": "r²SCAN on a slab", "program": "dft", "known_error": "In our r²SCAN tests, work functions were 0.2 eV too low on average and up to 0.7 (37 faces of 16 crystals), and five elements' mean surface energies within 21% of measurement; compounds' are untested."}, "notes": ["The surface stress is rough: in our test on one face of a metal, it went from 0.8 to 1.9 N/m with the mesh and the thickness.", "The cut breaks 16.3 Sr–Au (3.36 Å), 16.3 Sr–Si (3.35 Å), 8.2 Au–Au (3.13 Å) and 8.2 Au–Si (2.59 Å) bonds per nm², for the two new faces together.", "The slab's two sides differ, so its energy and stress are their means, and any pair of numbers is in the order of the terminations.", "The slab is bare and stoichiometric. A learned potential (PET-OMat) chose its cut and starting positions, from which r²SCAN relaxed it, with its middle held. A reconstruction may have been missed, and no other thickness was tried.", "The values leave out spin–orbit coupling."], "caution": "The crystal's structure or ground state is in some doubt; see the notes after the results.", "values": {"mean_surface_energy_J_per_m2": 0.94, "work_function_eV": [1.9, 4.85], "mean_tensile_surface_stress_averaged_over_directions_N_per_m": 1.7, "outer_atoms_move_out_from_slab_middle_A": [{"Sr": -0.16}, {"Au": -0.14}]}, "structure": {"cell": {"a": 4.429, "c": 10.126}, "sites": [["Sr", "2a", 0, 0, 0], ["Au", "4d", 0, 0.5, 0.25], ["Si", "4e", 0, 0, 0.3829]], "relaxed_in": "r²SCAN", "starting_structure": "a calculated one from the Materials Project", "slab": {"atoms": 20, "thickness_A": 16.2, "surface_cell": {"a": 4.43, "b": 5.95, "gamma": 111.8}}}, "ground_state": {"method": "r²SCAN", "program": "dft", "energy_above_hull_meV_per_atom": 7, "magnetic_order": "none"}, "notes_on_the_results": {"notes": ["Another cut of this face gives 0.87 J/m².", "The remaining notes are on the crystal's structure and ground state.", "Learned potentials relaxed some other structures of this formula and put them higher, and DFT didn't calculate them, so one may still be lower."]}, "run_times": {"this_property": ["The learned potential PET-OMat, first guess at the structure, which DFT may not use (5 atoms): 9 s on 4 vCPUs (Intel Xeon).", "The learned potential PET-OMat, screening and relaxations of candidate slabs, 3 runs (at most 112 atoms): from 39 s (1 face) to 3.7 min (12 faces) on 16 vCPUs (AMD EPYC), summing to 5.1 min.", "r²SCAN relaxation in a fixed cell, 6 runs (cell with vacuum): from 16 s (15 atoms, 81 k-points, 4 steps) to 97 s (30 atoms, 45 k-points, 6 steps) on 16 vCPUs (AMD EPYC), summing to 5.8 min.", "r²SCAN single point, 9 runs: from 20 s (10 atoms, 1,183 k-points) to 92 s (30 atoms, 91 k-points, cell with vacuum) on 16 vCPUs (AMD EPYC), summing to 7.4 min.", "r²SCAN single point, 3 runs (5 atoms): from 17 s (13×13×13 k-mesh) to 78 s (2,275 k-points) on 4 vCPUs (AMD EPYC), summing to 2.5 min.", "Together these used 5.0 vCPU-hours.", "These runs were for 6 cuts of its faces together."]}}